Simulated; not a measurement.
{"formula": "Co2TaGa", "space_group": "Fm-3m", "property": "surface energy and work function", "of": {"face": "(1 1 1)", "termination": "half a plane of Ga, with Co at 0.85 Å beneath it as cut"}, "method": {"name": "r²SCAN on a slab", "program": "dft", "known_error": "In our r²SCAN tests on four faces of Fe and Ni, work functions were 0.25 to 1.0 eV too low, and Fe's mean surface energy matched measurement; other magnets' are untested."}, "notes": ["The slab was started in the crystal's magnetic order, and no other was tried at the face.", "The surface stress is rough: in our test on one face of a metal, it went from 0.8 to 1.9 N/m with the mesh and the thickness.", "The moments are sizes, for each element's outermost atoms, however deep those lie. Each is within a sphere whose radius is about 0.4 of its atom's shortest bond, so a change in that bond at the face changes the value by that alone.", "The cut leaves half of one plane on each side, and a face that ends in a whole plane can have very different values.", "The cut breaks 26.4 Co–Ga (2.56 Å), 19.8 Co–Co (2.96 Å), 19.8 Ta–Ga (2.96 Å) and 13.2 Co–Ta (2.56 Å) bonds per nm², for the two new faces together.", "The slab is bare and stoichiometric. A learned potential (PET-OMat) chose its cut and starting positions, from which r²SCAN relaxed it. A reconstruction may have been missed, and no other thickness was tried.", "The values leave out spin–orbit coupling.", "The remaining notes are on the crystal's structure and ground state.", "r²SCAN can give a metal moments that are too large, or that the real one lacks, and can choose the wrong order."], "values": {"surface_energy_J_per_m2": 2.83, "work_function_eV": 4.75, "tensile_surface_stress_averaged_over_directions_N_per_m": 1.8, "outer_atoms_move_out_from_slab_middle_A": {"Ga": -0.15}, "moment_within_spheres_of_topmost_atoms_μB": {"Co": 1.27}, "their_moment_within_spheres_in_the_crystal_μB": {"Co": 1.16}}, "structure": {"cell": {"a": 5.912}, "sites": [["Co", "8c", 0.25, 0.25, 0.25], ["Ta", "4a", 0, 0, 0], ["Ga", "4b", 0.5, 0.5, 0.5]], "relaxed_in": "r²SCAN", "starting_structure": "a measured one from the Crystallography Open Database", "slab": {"atoms": 24, "thickness_A": 10.2, "surface_cell": {"a": 4.18, "b": 7.24, "gamma": 90.0}}}, "ground_state": {"method": "r²SCAN", "program": "dft", "energy_above_hull_meV_per_atom": 0, "magnetic_order": "ferromagnetic"}, "notes_on_the_results": {"notes": ["Another cut of this face gives 2.8 J/m², as the mean of its two sides."]}, "run_times": {"this_property": ["The learned potential PET-OMat, first guess at the structure, which DFT may not use (4 atoms): 9 s on 4 vCPUs (AMD EPYC).", "The learned potential PET-OMat, screening and relaxations of candidate slabs, 3 runs (at most 96 atoms): from 20 s (1 face) to 59 s (7 faces) on 16 vCPUs, summing to 1.7 min.", "r²SCAN relaxation in a fixed cell, 5 runs (spin-polarised, cell with vacuum): from 21 s (12 atoms, 81 k-points, 5 steps) to 1.8 min (32 atoms, 49 k-points, 6 steps) on 16 vCPUs (AMD EPYC), summing to 4.7 min.", "r²SCAN single point, 7 runs (spin-polarised): from 18 s (12 atoms, 169 k-points, cell with vacuum) to 2.5 min (32 atoms, 100 k-points, cell with vacuum) on 16 vCPUs (AMD EPYC), summing to 6.7 min.", "r²SCAN single point, 3 runs (4 atoms, spin-polarised): from 54 s (3,211 k-points) to 2.1 min (4,160 k-points) on 4 vCPUs (AMD EPYC), summing to 4.0 min.", "Together these used 3.8 vCPU-hours.", "These runs were for 5 cuts of its faces together."]}}